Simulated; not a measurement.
{"formula": "Cd(CH4N2S)2(SCN)2·2H2O", "space_group": "P-1", "property": "point defect", "of": {"defect": "Gd on Cd's site"}, "method": {"name": "DD-RSH-CAM supercell at one k-point, with the atoms held where r²SCAN+rVV10 left them after a search in PBEsol, and corrected for its size, with the 4f electrons of Gd held in the core, as many as Gd³⁺ has", "program": "VASP 6.6.1, with our DFT code for the band gap and the permittivities, and pydefect 0.10.1 for the correction", "known_error": "This sort of defect wasn't checked systematically, but donors' levels deeper than 0.1 eV were 0.4 eV from measured ones on average, and anion vacancies' 0.2 eV; any level at which the 4f shell of Gd gains or loses an electron is missing, and so is any charge that needs one."}, "notes": ["Charges from +1 to −1 were calculated, in a supercell of 116 atoms whose images lie 10.3 Å apart. There, at one mean-value k-point, away from Γ, VASP relaxed twelve defect structures with PBEsol, and then, with r²SCAN+rVV10, the best at each charge that the defect held. A relaxation stops, often at its first step in the second functional, once it is predicted to gain under 4 meV more in the first or 8 meV in the second, and that gain is counted. One that runs out of steps may have up to 50 meV left. The size correction (after Kumagai and Oba) uses a static permittivity of 4.7 to 6.5 by axis.", "The 4f electrons of Gd are held in the core, so any band edge, level or trapping that they would bring is left out.", "This Gd has its usual valence at a charge of +1, so at −1 the last electrons may be trapped on the host's atoms beside it. Only the nearest neighbours are listed, so longer bonds may be left out.", "In our tests on nine oxides of Zn, Cd or main-group metals, DD-RSH-CAM's gap was always wider than the measured one, by 0.7 eV on average. So this gap may be too wide, and levels may lie nearer one edge or both than is given.", "The remaining notes are on the crystal's structure and ground state.", "The gap in r²SCAN+rVV10 is typically 20 to 30% too narrow, by our tests."], "caution": "Some of these results are doubtful; see the notes after them.", "values": {"host_band_gap_eV": 6.47, "stable_charges": [1, -1], "transition_levels": [{"charges": "+1/-1", "above_valence_band_eV": 3.68, "below_conduction_band_eV": 2.78}]}, "structure": {"cell": {"a": 5.76, "b": 7.15, "c": 8.66, "alpha": 75.14, "beta": 77.95, "gamma": 89.74}, "sites": [["Cd", "1a", 0, 0, 0], ["C", "2i", 0.0767, 0.2039, 0.5646], ["C", "2i", 0.4949, 0.2272, 0.0258], ["O", "2i", 0.3088, 0.5721, 0.6831], ["N", "2i", 0.1527, 0.8458, 0.4002], ["N", "2i", 0.1701, 0.3281, 0.4224], ["N", "2i", 0.3062, 0.1471, 0.0765], ["H", "2i", 0.0651, 0.3797, 0.3423], ["H", "2i", 0.2255, 0.9452, 0.2947], ["H", "2i", 0.2567, 0.7861, 0.4793], ["H", "2i", 0.2858, 0.593, 0.7922], ["H", "2i", 0.3061, 0.4312, 0.6999], ["H", "2i", 0.3475, 0.3639, 0.39], ["S", "2i", 0.2424, 0.6621, 0.0414], ["S", "2i", 0.2591, 0.1133, 0.6981]], "relaxed_in": "r²SCAN+rVV10", "starting_structure": "a measured one from the Crystallography Open Database"}, "ground_state": {"method": "r²SCAN+rVV10", "program": "our DFT code", "energy_above_hull_meV_per_atom": 88, "magnetic_order": "none"}, "notes_on_the_results": {"notes": ["VASP then ran DD-RSH-CAM on three of the defect's structures and on the perfect cell, with the atoms held. Those are the states that were stable in r²SCAN or might become so, and the hybrid hasn't tested any other charge. The valence-band top is the perfect cell's highest level, moved by r²SCAN's step from its k-point to the true top, and the gap of 6.5 eV is DD-RSH-CAM's by our DFT code. DD-RSH-CAM's share of exact exchange falls from 100% at short range to 32% at long range, which is the inverse of the crystal's electronic permittivity, and is half way between at 0.4 Å.", "As the Fermi level rises through the gap, the defect's charge goes from +1 to −1. (+1/−1) lies 3.68 eV above the valence-band top and 2.78 eV below the conduction-band bottom. It takes more than one electron at once (negative U), and there the charge 0 lies 0.48 eV higher.", "Counting from the valence-band top, the study from r²SCAN+rVV10's energies, in HSE06's gap of 4.7 eV, has (+1/−1) at 2.62 eV. That puts (+1/−1) 2.12 eV below HSE06's conduction-band bottom.", "At a charge of +1, it has 2 N at 2.33 Å and 4 S at 2.75 to 2.83 Å, where Cd had 2 N at 2.35 Å and 4 S at 2.65 to 2.77 Å. At a charge of −1, it has 2 N at 2.44 to 2.47 Å, 4 S at 2.52 to 3.20 Å and 1 C at 2.53 Å, where Cd had 2 N at 2.35 Å and 4 S at 2.65 to 2.77 Å, and lies 0.7 Å off the site, and one S atom has moved 0.9 Å off its site.", "At a charge of −1, DD-RSH-CAM leaves a force of 1.3 eV/Å, net of any in the perfect cell, on an atom, so that state might gain up to some tenths of an eV by relaxing.", "The remaining notes are on the crystal's structure and ground state.", "Its volume ends 5% smaller than in the measured structure from which it began. The calculation leaves out thermal and zero-point expansion."]}, "run_times": {"this_property": ["Our DFT code, r²SCAN DFPT permittivity and Born charges with their ground state (29 atoms, 36 k-points, further k-points of its own for the field's response): 16 s on 16 vCPUs (AMD EPYC).", "Our DFT code, RPA@r²SCAN dielectric matrix at one q-point with its ground state (29 atoms, 2 k-points, 1,405 empty bands, 150 eV screening cutoff): 33 s on 16 vCPUs (Intel Xeon).", "Our DFT code, DD-RSH-CAM single point (29 atoms, 18 k-points): 73 s on 16 vCPUs (Intel Xeon).", "Our DFT code, DD-RSH-CAM's screened stand-in single point with band energies (29 atoms, 18 k-points, bands at 5 k-points): 3.0 min on 16 vCPUs (Intel Xeon).", "Our DFT code, r²SCAN single point, 2 runs (29 atoms): 7 s (36 k-points) and 13 s (128 k-points) on 16 vCPUs (AMD EPYC).", "Our DFT code, r²SCAN single point with band energies, 4 runs (29 atoms, 36 k-points): from 8 s (bands at 45 k-points) to 11 s (bands at 71 k-points) on 16 vCPUs (AMD EPYC), summing to 38 s.", "Our DFT code, HSE06 single point with band energies (29 atoms, 18 k-points, bands at 5 k-points): 1.9 min on 16 vCPUs (AMD EPYC).", "Our DFT code, r²SCAN single point with band energies (29 atoms, 60 k-points, bands at 4 k-points): 8 s on 16 vCPUs (AMD EPYC).", "Our DFT code, r²SCAN DFPT Γ-point phonons, permittivity and Born charges with their ground state (29 atoms, 36 k-points, further k-points of its own for the field's response): 68 s on 16 vCPUs (AMD EPYC).", "pydefect, finite-size charge corrections, 19 runs: 1 to 3 s each on 4 vCPUs (AMD EPYC), summing to 39 s.", "Its runs, timed or not, include those on the perfect crystal, and the semilocal search for the defect's structures."]}}